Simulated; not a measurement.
{"formula": "SrZnNiF6", "space_group": "P-31c", "property": "refractive index and optical absorption", "method": {"name": "r²SCAN+U by independent particles, moved to HSE06's gap, without excitons, local fields, phonons or spin–orbit coupling", "program": "dft", "known_error": "We have no test on magnets, and in our tests on 54 other crystals with direct gaps over 1.2 eV, it missed the refractive index measured below the gap by 3% on average."}, "notes": ["In a magnet one shift for all transitions is crude, and those within an ion's own shell, which colour many such crystals, are missing.", "The onsets share the error of HSE06's gap. In our tests on 44 magnetic insulators of 3d metals, HSE06 missed the measured gap, mostly an edge of absorption, by 0.7 eV on average, and was usually too wide.", "The remaining notes are on the crystal's structure and ground state.", "In our tests on five chlorides and bromides, the gap in r²SCAN with a U was up to 1.5 eV too narrow. We have tested no fluoride, whose gap may be several eV too narrow.", "r²SCAN+U can choose the wrong magnetic order, or give one to a crystal that really has none."], "caution": "The crystal's structure or ground state is in some doubt; see the notes after the results.", "values": {"refractive_index_at_long_wavelengths": 1.48, "electronic_permittivity": 2.18, "refractive_index_at_589_nm": 1.48, "refractive_index_at_589_nm_by_polarisation": {"across c": 1.49, "along c": 1.48}, "birefringence_at_long_wavelengths": 0.008, "birefringence_at_589_nm": 0.008, "abbe_number": 81, "onset_of_direct_absorption_at_1_per_μm_eV": 6.54, "onset_above_band_gap_eV": 0.19, "onset_of_direct_absorption_at_10_per_μm_eV": 8.24, "direct_absorption_at_589_nm_per_μm": 0, "efficiency_of_an_ideal_solar_cell_0.5_μm_thick_by_direct_absorption_percent": 0.0}, "structure": {"cell": {"a": 5.279, "c": 10.448}, "sites": [["Sr", "2b", 0, 0, 0], ["Zn", "2c", "1/3", "2/3", 0.25], ["Ni", "2d", "2/3", "1/3", 0.25], ["F", "12i", 0.0031, 0.3658, 0.6434]], "relaxed_in": "r²SCAN+U (U = 2.4 eV on Ni)", "starting_structure": "a calculated one from the Alexandria database"}, "ground_state": {"method": "r²SCAN+U", "program": "dft", "energy_above_hull_meV_per_atom": 13, "magnetic_order": "ferromagnetic", "kind_of_order_is_decided_in_this_method": false}, "notes_on_the_results": {"notes": ["Every transition is moved up by 0.94 eV, which makes the least direct gap 6.43 eV, as in HSE06. The band gap in HSE06 is 6.34 eV, and without a phonon or the flip of a spin nothing is absorbed between the two.", "The transition across r²SCAN+U's least direct gap, at Γ, is weak: its Kane energy 2|p|²/m is 0.03 eV, as a mean over polarisations (0.04 across c and 0.00 along c). That is summed over the 4 transitions within about 0.03 eV of the lowest. The first transition at that point whose mean Kane energy is 1 eV or more lies 1.56 eV higher.", "The polarisations' onsets lie close together: their spread, from where one reaches 1 per μm to where all do, is 0.01 eV.", "Up to 13 eV, the mean ε₂, smoothed, has peaks of 1.7 at 9.0 eV and 1.6 at 10.5 eV.", "The remaining notes are on the crystal's structure and ground state.", "The magnetic order is undecided, since the lowest states are too close to rank with confidence.", "The gap depends on the order: in r²SCAN+U and on the same k-points, another state, with opposed spins and no net moment, has a gap that is 0.05 eV wider."]}, "run_times": {"this_property": ["HSE06 single point with band energies (18 atoms, 32 k-points, bands at 3 k-points, spin-polarised): 53 s on 16 vCPUs (AMD EPYC).", "r²SCAN+U single point with independent-particle optics, 2 runs (18 atoms, 196 k-points, spin-polarised): 27 s (1 k-point for the optics, 55 empty bands) and 7.0 min (75 empty bands) on 16 vCPUs (AMD EPYC).", "Together these used 2.2 vCPU-hours."]}}